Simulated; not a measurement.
{"formula": "Ir2CrGa", "space_group": "I4/mmm", "property": "electric field gradients and quadrupole couplings", "method": {"name": "r²SCAN", "program": "dft", "known_error": "These runs use the DFT code's usual PAW data, as the ground state did."}, "notes": ["The gradients are for atoms at rest. Vzz is the tensor's principal value of largest size. A coupling is the size of eQVzz/h, for the isotope's tabulated quadrupole moment Q (Stone, IAEA, INDC(NDS)-0833, 2021).", "Spin–orbit coupling is left out, which can move the gradients at and beside Ir. In our tests it moved some heavy elements' by next to nothing, and Bi's in Bi₂Se₃ by over half.", "The gradients are those of the magnetic state, whose order, uneven filling of the orbitals or slight distortion can give a site a gradient or an asymmetry that the structure's symmetry forbids. Where it makes a site's atoms differ, the largest is given. An NQR line leaves out the hyperfine field of that order, which would split it.", "The remaining notes are on the crystal's structure and ground state.", "r²SCAN can give a metal moments that are too large, or that the real one lacks, and can choose the wrong order."], "caution": "Some of these results are doubtful; see the notes after them.", "values": {"sites": {"Ir": {"Vzz_1e21_V_per_m2": 17.9, "asymmetry": 0.03, "Vzz_axis": "along c", "isotope": "191Ir", "quadrupole_coupling_size_MHz": 353, "highest_NQR_line_MHz": 176}, "Cr": {"Vzz_1e21_V_per_m2": -1.55, "asymmetry": 0.0, "isotope": "53Cr", "quadrupole_coupling_size_MHz": 5.62, "highest_NQR_line_MHz": 2.81}, "Ga": {"Vzz_1e21_V_per_m2": -0.73, "asymmetry": 0.0, "isotope": "69Ga", "quadrupole_coupling_size_MHz": 3.03, "highest_NQR_line_MHz": 1.52}}}, "structure": {"cell": {"a": 4.017, "c": 6.809}, "sites": [["Ir", "4d", 0, 0.5, 0.25], ["Cr", "2a", 0, 0, 0], ["Ga", "2b", 0, 0, 0.5]], "relaxed_in": "r²SCAN", "starting_structure": "a calculated one from the Alexandria database"}, "ground_state": {"method": "r²SCAN", "program": "dft", "energy_above_hull_meV_per_atom": 0, "magnetic_order": "antiferromagnetic"}, "notes_on_the_results": {"notes": ["By Löwdin's projections in the DFT code, Ir's d orbitals hold 8.05 electrons, and dxy + dx²−y² − (dxz + dyz)/2 − dz² is −0.09, with z along the axis of Vzz. These counts move charge from anions to cations, so they compare only between sites with like neighbours, and to about 0.03 electron. A positive imbalance makes Vzz more positive, but uneven p orbitals, which aren't counted, often outweigh it.", "The gradient at Ir is less sure than the known error says.", "At Cr and Ga, a coarser mesh of k-points may change the gradient by up to a quarter, or by 0.04 × 10²¹ V/m² where it is small."]}, "run_times": {"this_property": ["r²SCAN single point with electric field gradients (16 atoms, 864 k-points, spin-polarised): 64 s on 16 vCPUs (Intel Xeon).", "r²SCAN single point with electric field gradients on a coarser k-mesh as a check (16 atoms, 392 k-points, spin-polarised): 4.1 min on 4 vCPUs (Intel Xeon).", "r²SCAN single point (16 atoms, 1,152 k-points, spin-polarised): 87 s on 16 vCPUs (AMD EPYC).", "Together these used 57 vCPU-minutes."]}}